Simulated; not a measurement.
{"property": "capture of carriers at a defect's level", "host": "monoclinic ZrO₂", "formula": "ZrO2", "space_group": "P2_1/c", "defect": "Cr on a site of Zr", "symbol": "Cr_Zr", "level": "(-1/-2)", "series": ["Capture at the levels of Cr_Zr in monoclinic ZrO₂", "Capture at the (-1/-2) level of Cr_Zr in monoclinic ZrO₂, alone and with a neighbouring defect", "Capture at the (-1/-2) level of defects on a site of Zr in monoclinic ZrO₂", "Capture at the (-1/-2) level of Cr on a cation's site, in several hosts"], "method": "Every value is calculated by DFT, and not measured, in our plane-wave PAW DFT code. Each is under its method's name: the screened hybrid HSE06; DD-r²SCAN, which is r²SCAN with a share of 1/ε∞ = 0.206 of unscreened exact exchange; the middle-range hybrid HISS; or plain r²SCAN, whose gap is too narrow. The cell has 144 sites, on r²SCAN's lattice, with one mean-value k-point and smooth cutoffs centred on 510 eV (HSE06 and HISS) and 540 eV (DD-r²SCAN and r²SCAN). Each charge's start came from a search of many sites, shapes and spins in r²SCAN and HSE06. HSE06 relaxed those starts. To find two states that a downhill path joins, one charge's structure is then given the other charge and relaxed. Each method relaxed both states at those spins, and followed each along the line through the minima, with closed shells kept unpolarised. Lower electronic states were searched for at both minima's structures, and not at the other points. The points take a looser SCF tolerance than the default, which moved a test's energy by under 0.2 meV. Where the carrier leaves its orbital on the defect, the difference of the two curves is extended as a straight line. Levels have Kumagai and Oba's correction (Phys. Rev. B 89, 195205), and count from that method's own band edges. The ions beyond the cell are added, as a second vibration that a point charge displaces, to the relaxation energies, Huang–Rhys factors, light, barriers and cross-sections. Cross-sections follow Alkauskas, Yan and Van de Walle (Phys. Rev. B 90, 075202), on each method's anharmonic curves. All take HSE06's electron–phonon coupling with the bands within 26 meV of the edge, uncorrected for the cell's charge, and a point charge's Sommerfeld factor at HSE06's harmonic mean mass. That analysis is by our own code. There is no spin–orbit coupling, dispersion term, vibrational entropy or narrowing of the gap by vibrations.", "lab_check": {"result": "This kind missed most of the marks that were set before it was compared with measurements. Only its levels passed. The figures are HSE06's, mostly for Si, Ge and GaN, and no gate oxide or silicon nitride was checked.", "levels": "Passed in HSE06 and DD-r²SCAN, and missed in the other two. 55 of 57 were found, and missed by 0.13 eV on average (10% of the gap), and by up to 0.67. DD-r²SCAN's missed by 0.13, HISS's by 0.18 and r²SCAN's by 0.28. Differences within a host missed by 0.14 eV, which is 90% of their mean size, though those over 0.2 eV had the right sign in 93% of pairs. The only three in oxides (Ga₂O₃ and ZnO) were all about 0.4 eV too shallow (34 to 71% of their depth). HSE06's gaps of GaN and AlN are 8% too narrow, and the other hybrids' 5 to 16% too wide. Oxides' gaps may be further off.", "relaxation_energies": "Missed. 20 were too large by 0.17 eV on average (53% of the measured mean), as an offset and not a factor, and the other hybrids' were larger still. In GaN about 0.07 eV of that comes from how the measured ones are defined. Changes within a host were good to 28%, and those over 0.1 eV had the right sign in 96% of pairs. Ten phonon energies were 37% too low, largely as they leave out the ions beyond the cell.", "light": "Missed. All 16 energies were too low, by 0.45 eV on average (17%; DD-r²SCAN's missed by 12% and HISS's by 11%) and by up to 1.3 in ZnO, though changes over 0.2 eV within a host all had the right sign. Ten widths in GaN were within 11% on average, but their order was unreliable.", "cross_sections": "Missed badly. 30 of 44 got a value. The 16 that release under three times their relaxation energy were off by a median factor of 10, and by up to 10⁵. The other 14 were off by a median factor of about 6,000, and by up to 10¹⁰ or more, nearly all too low, as were all 7 at attractive centres.", "barriers": "Missed. The cross-sections' own had a value for only 11, which missed by 0.02 eV on average, or as much as their size. Of the 16 classical barriers on the curves, 8 were under 0.1 eV, and the rest were 0.12 to 2.3 eV. So a high barrier or a small cross-section here doesn't show that the real capture is slow."}, "known_error": "A random sample, of 69 levels of 25 defects, was repeated in HSE06 in a cell about twice as large, at one k-point. In gaps over 2 eV the levels moved by 0.3% of the gap on average, the relaxation energies by 1.5% of their mean and the barriers by 5% of theirs. In narrower gaps those were 1.3%, 7% and 27%, the last mostly in a few cases. Cross-sections typically moved under twofold, but at worst by over 10⁵ (in Ge). By the later, fuller set of those repeats, about one in nine distances between the minima, and one in seven Huang–Rhys factors, moved by 10% or more. Searching 26 crossings in all coordinates changed their barriers by about 20% of their mean, and lowered 5 by over 0.1 eV. In a small cell, VASP's HSE06 repeated 172 sums of the two relaxation energies to 0.3% of their mean in the wider gaps, and to 0.5% in the narrower. In one more it ended in another electronic state, and was 55% higher. A barrier that rests on an extended curve is rough. Searching 47 defects again, with three times the random moves, found a state that was over 0.1 eV lower at 5 of their 154 stable charges (3%), all in oxides.", "definitions": "Q is the mass-weighted distance along the straight line from the higher charge's minimum (x = 0) to the lower's (x = 1). A charge's relaxation energy is its energy at the other's structure above its own minimum. Its phonon energy is from the cell's curvature along Q about that minimum, and its Huang–Rhys factor counts the phonons in its relaxation. A barrier on the curves is the least classical energy at which the two states meet, with the carrier at its band's edge. Tunnelling or a crossing off the line can make a real activation energy far lower, and a repulsive centre's field adds to it. Marcus's is (released − λ)²/4λ, for the mean relaxation energy λ, where the two are within twofold. A capture is inverted if it releases more than the final charge's relaxation energy. Light's energies are vertical ones, between the level and that band's edge. They're given where they lie in the gap and both charges keep the carrier on the defect, and don't show that it glows. A width is at half height, for a Gaussian. It takes one vibration along the line for all those in the cell, and so is narrower than they would give wherever soft and stiff ones both take part. A cross-section is for direct capture by many phonons alone, into one final structure, and is the coefficient over √(3kT/m), with the density-of-states mass. It leaves out capture through excited or hydrogen-like states, other vibrations, Auger capture and light, so a real one can be far larger. The carrier is taken to be in its band, though many oxides trap holes by themselves. A host's atom between the sites, with an empty site beside it, has sometimes just swung aside by about 1 Å, with its bonds whole. A small v is a vacancy.", "notes_with_values_in_HSE06_unless_they_name_another_method": ["In this host HSE06 traps a hole with no defect, about 0.18 eV from its band's edge. So a defect binds one only by as much as its level is deeper than that.", "Some of these results are doubtful; see the notes after them."], "band_gap_eV": {"HSE06": 5.29, "DD-r²SCAN": 6.01, "HISS": 6.14, "r²SCAN": 4.15}, "level_above_valence_band_eV": {"HSE06": 4.37, "DD-r²SCAN": 4.83, "HISS": 4.8, "r²SCAN": 3.97}, "distance_between_the_minima_u½Å": {"HSE06": 6.23, "DD-r²SCAN": 5.99, "HISS": 5.92, "r²SCAN": 6.11}, "longest_move_of_an_atom_Å": {"HSE06": 0.71, "DD-r²SCAN": 0.67, "HISS": 0.66, "r²SCAN": 0.7}, "part_of_each_relaxation_energy_from_ions_beyond_the_cell_eV": 0.27, "states": [{"charge": -1, "net_spin_μB": 3, "structure_in_HSE06": "One Cr lies on a 7-fold site of Zr, with 6 O at 1.93 to 2.23 Å.", "relaxation_energy_eV": {"HSE06": 2.11, "DD-r²SCAN": 2.18, "HISS": 2.18, "r²SCAN": 2.04}, "phonon_energy_meV": {"HSE06": 35, "DD-r²SCAN": 36, "HISS": 37, "r²SCAN": 35}, "Huang_Rhys_factor": {"HSE06": 55.0, "DD-r²SCAN": 56.0, "HISS": 55.0, "r²SCAN": 54.0}}, {"charge": -2, "net_spin_μB": 4, "structure_in_HSE06": "One Cr lies 0.51 Å from a 7-fold site of Zr, with 4 O at 1.98 to 2.12 Å.", "relaxation_is_a_rough_one_from_an_extended_curve_in": "r²SCAN", "relaxation_energy_eV": {"HSE06": 1.23, "DD-r²SCAN": 1.27, "HISS": 1.49, "r²SCAN": 0.88}, "phonon_energy_meV": {"HSE06": 22, "DD-r²SCAN": 22, "HISS": 22, "r²SCAN": 21}, "Huang_Rhys_factor": {"HSE06": 47.0, "DD-r²SCAN": 48.0, "HISS": 58.0, "r²SCAN": 32.0}}], "electron_capture": {"reaction": "Cr_Zr(-1) + e⁻ → Cr_Zr(-2)", "centre": "repulsive", "energy_released_eV": {"HSE06": 0.92, "DD-r²SCAN": 1.18, "HISS": 1.34, "r²SCAN": 0.18}, "barrier_rests_on_an_extended_curve_in": "r²SCAN", "barrier_on_the_curves_eV": {"HSE06": 0.05, "DD-r²SCAN": 0.0, "HISS": 0.01, "r²SCAN": 0.24}, "Marcus's_barrier_eV": {"HSE06": 0.09, "DD-r²SCAN": 0.04, "HISS": 0.03}, "absorbed_light_that_frees_the_carrier_eV": {"HSE06": 3.03, "DD-r²SCAN": 3.36, "HISS": 3.52, "r²SCAN": 2.22}, "direct_multiphonon_cross_section_at_300_K_cm²": {"HSE06": 8.8e-18, "DD-r²SCAN": 3e-17, "HISS": 2.2e-17, "r²SCAN": 4.1e-21}, "its_range_among_the_hybrids_in_decades": 0.5, "in_HSE06": {"coupling_eV_per_u½Å": 0.0038, "coupling_taken_at": "Cr_Zr(-2)", "Sommerfeld_factor_at_300_K": 0.012, "coefficient_at_300_K_cm³_per_s": 5.9e-11, "cross_section_cm²": {"150 K": 2e-18, "450 K": 1.8e-17}, "its_activation_energy_near_300_K_eV": 0.05}}, "hole_capture": {"reaction": "Cr_Zr(-2) + h⁺ → Cr_Zr(-1)", "centre": "attractive", "energy_released_eV": {"HSE06": 4.37, "DD-r²SCAN": 4.83, "HISS": 4.8, "r²SCAN": 3.97}, "barrier_rests_on_an_extended_curve_in": "HSE06 and r²SCAN", "barrier_on_the_curves_eV": {"DD-r²SCAN": "not found, as too few points count", "HISS": "not found, as too few points count"}, "Marcus's_barrier_eV": {"HSE06": 1.09, "DD-r²SCAN": 1.4, "HISS": 1.19}, "emitted_light_eV": {"HSE06": 2.26, "DD-r²SCAN": 2.65, "HISS": 2.61, "r²SCAN": 1.93}, "its_width_at_0_K_eV": {"HSE06": 0.45, "DD-r²SCAN": 0.46, "HISS": 0.46, "r²SCAN": 0.45}, "doubts_on_the_cross_section": "An attractive centre often captures much faster through its hydrogen-like states.", "direct_multiphonon_cross_section_at_300_K_cm²": {"HSE06": "under 1e-24", "r²SCAN": 7.3e-23}, "in_HSE06": {"coupling_eV_per_u½Å": 0.029, "coupling_taken_at": "Cr_Zr(-1)", "Sommerfeld_factor_at_300_K": 26.0}}, "agreement_between_methods": {"the_level_lies": {"in the gap's upper half": "HSE06, DD-r²SCAN, HISS and r²SCAN"}, "the_lower_barrier_on_the_curves_is": {"the electron's": "HSE06 and r²SCAN"}, "the_electron's_capture_is": {"not inverted": "HSE06, DD-r²SCAN, HISS and r²SCAN"}, "the_hole's_capture_is": {"inverted": "HSE06, DD-r²SCAN, HISS and r²SCAN"}, "range_of_λ_among_the_hybrids_as_percent_of_its_mean": 10}, "atoms_in_HSE06": {"orbital_that_takes_the_carrier": "By Löwdin's projections at x = 0.5 and one k-point, which can make like atoms differ, it has 73% on Cr1 (mostly d), 5% on O2 (mostly p) and 5% on O3 (mostly p), and 1% on the half of the atoms that is furthest from the defect.", "bonds_and_near_distances_that_change_most_Å_from_-1_to_-2": ["O2–Cr1 1.937 → 2.657", "O4–Cr1 2.092 → 2.779", "O5–Cr1 2.125 → 2.801", "O7–Cr1 2.793 → 2.120", "O6–Cr1 2.231 → 2.043", "O6–Zr2 2.315 → 2.189"], "columns": "atom | place at x = 0, in Å from the defect's middle | move to x = 1, in Å | moments at x = 0 and 1, in μB | Bader charges likewise", "nearest_atoms": ["Cr1 | 0.00 0.00 0.00 | -0.11 -0.03 0.70 | 2.80 3.61 | 1.93 1.51", "O1 | -1.62 1.04 -0.09 | -0.04 -0.04 0.06 | 0.03 0.03 | -1.29 -1.33", "O2 | -0.68 -0.75 -1.65 | 0.00 -0.06 -0.12 | 0.02 0.02 | -1.29 -1.30", "O3 | -1.01 -1.51 0.95 | -0.11 -0.20 0.03 | 0.02 0.04 | -1.32 -1.32", "O4 | 1.14 1.45 -0.99 | 0.18 0.15 -0.06 | 0.01 0.02 | -1.36 -1.35", "O5 | 1.62 -1.18 -0.70 | 0.21 -0.13 -0.16 | 0.01 0.02 | -1.38 -1.37", "O6 | 0.78 1.31 1.63 | 0.04 0.19 0.07 | 0.01 0.04 | -1.37 -1.38", "O7 | 1.39 -1.29 2.05 | -0.15 0.15 -0.15 | 0.01 0.03 | -1.35 -1.39", "Zr1 | 0.52 2.96 -2.39 | 0.03 0.01 0.01 | 0.00 0.01 | 2.73 2.72", "Zr2 | -0.33 2.93 2.87 | 0.01 0.03 0.00 | 0.00 0.01 | 2.73 2.73"]}, "curves_in_HSE06": {"columns": "x | Q in u½Å | the cell's energy in eV above its own minimum, of Cr_Zr(-1) | of Cr_Zr(-2). Brackets mark a point that the curve leaves out, as one charge's electrons are changing their state there or before it, and a dash one that wasn't obtained.", "points": ["-0.53 | -3.31 | 2.631 | –", "-0.41 | -2.57 | 1.432 | –", "-0.29 | -1.80 | 0.631 | –", "-0.18 | -1.12 | 0.220 | (1.330)", "0.00 | 0.00 | 0.000 | 0.957", "0.17 | 1.04 | 0.133 | 0.689", "0.33 | 2.08 | 0.439 | 0.502", "0.50 | 3.12 | 0.802 | 0.342", "0.67 | 4.15 | 1.153 | 0.183", "0.83 | 5.19 | 1.489 | 0.054", "1.00 | 6.23 | 1.845 | 0.000", "1.28 | 7.97 | 2.610 | 0.208", "1.46 | 9.11 | (3.229) | 0.629", "1.66 | 10.37 | – | 1.418", "1.87 | 11.67 | – | 2.598"]}, "repeats": {"HSE06_in_72_sites_at_one_k_point": {"level_above_valence_band_eV": 4.36, "distance_u½Å": 6.27, "relaxation_energies_eV": [2.13, 1.24], "barriers_eV": {"electron": 0.04}, "sum_of_that_cell's_own_two_relaxation_energies_at_those_structures_eV": {"HSE06 in our DFT code": 2.687, "HSE06 in VASP 6.6.1, at 600 eV": 2.679, "the RPA on HSE06's orbitals, in our DFT code, for which one k-point is rough, above all in a narrow gap": 2.667}}, "HSE06_in_288_sites_at_one_k_point": {"level_above_valence_band_eV": 4.39, "distance_u½Å": 6.3, "relaxation_energies_eV": [2.12, 1.22], "barriers_eV": {"electron": 0.06, "hole": "not found, as too few points count"}, "cross_sections_at_300_K_cm²": {"electron": 6.9e-18}}}, "host_crystal": {"primitive_cell_Å": ["5.1534 0.0000 -0.0098", "0.0000 5.2249 0.0000", "-0.8617 0.0000 5.2606"], "supercell_matrix": [[-1, -2, -1], [1, -2, 1], [-2, 1, 1]], "nearest_image_Å": 12.5, "means_over_directions_in_r²SCAN": {"optical_permittivity": 4.86, "static_permittivity": 20.1, "mean_longitudinal_optical_phonon_meV": 87}, "masses_of_one_band_and_valley_in_HSE06": {"electron": {"density_of_states": 3.1, "harmonic_mean": 1.4}, "hole": {"density_of_states": 3.3, "harmonic_mean": 2.6}}}, "notes_on_the_results": {"notes_with_values_in_HSE06_unless_they_name_another_method": ["In HSE06, DD-r²SCAN, HISS and r²SCAN an atom moves by over 0.6 Å, so one straight vibration describes the change only roughly."]}, "run_times": ["HSE06 relaxation and search for lower electronic states in our DFT code, 3 runs (144 atoms): 26 to 44 s each on one H200.", "HSE06 in our DFT code: both charges' relaxations, the points of both curves, and the searches for lower electronic states, 3 runs (72 to 288 atoms): 111 to 893 s each on one H200.", "HSE06 relaxation of the perfect supercell, and band edges in the primitive cell, in our DFT code, 3 runs (72 to 288 atoms): 16 to 21 s each on one H200.", "HSE06 electron–phonon couplings with the band edges in our DFT code, 2 runs (144 to 288 atoms): 161 to 669 s each on one H200.", "DD-r²SCAN in our DFT code: both charges' relaxations, the points of both curves, and the searches for lower electronic states (144 atoms): 295 s on one H200.", "DD-r²SCAN relaxation of the perfect supercell, and band edges in the primitive cell, in our DFT code (144 atoms): 24 s on one H200.", "HISS in our DFT code: both charges' relaxations, the points of both curves, and the searches for lower electronic states (144 atoms): 336 s on one H100.", "HISS relaxation of the perfect supercell, and band edges in the primitive cell, in our DFT code (144 atoms): 33 s on one H200.", "r²SCAN in our DFT code: both charges' relaxations, the points of both curves, and the searches for lower electronic states (144 atoms): 894 s on 32 vCPUs (AMD EPYC).", "r²SCAN relaxation of the perfect supercell, and band edges in the primitive cell, in our DFT code (144 atoms): 12 s on 32 vCPUs (AMD EPYC).", "HSE06 search for the two states' crossing in all coordinates, in our DFT code (144 atoms): 999 s on one H200.", "two points in the RPA on HSE06's orbitals in our DFT code, in the small cell, 2 runs (72 atoms): 173 to 175 s each on one H200."]}